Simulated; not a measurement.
{"formula": "SnGeS3", "space_group": "P2_1/c", "property": "Seebeck coefficient against doping and temperature", "of": {"carriers": "electrons"}, "method": {"name": "Boltzmann equation at a constant relaxation time, on HSE06's bands with spin–orbit coupling, as our own script fitted them to its levels and r²SCAN's", "program": "The DFT code and BoltzTraP2 26.3.1", "known_error": "In our only tests with gaps over 1 eV in r²SCAN, on three oxides and TiCoSb, whose gaps reach 2.2 eV, it fell short of all 14 measured coefficients, typically by a third."}, "notes": ["BoltzTraP2 interpolated the bands from 282 k-points that symmetry leaves distinct, and misses further points near the edges by about 3 meV.", "Each mass is that of one parabolic band with as many electrons and the same conductivity or Seebeck coefficient.", "The values without an axis are for grains of all orientations side by side. In so low a symmetry the axes are the conductivity's principal ones, which are found anew at each doping and temperature.", "While one sign of carrier conducts, the coefficient depends on how the relaxation time changes with energy, and not on its length. The second set of values has scattering in proportion to the density of states, which in doped crystals missed measurements by more, nearly always falling short, and sometimes had the wrong sign.", "Doping only moves the Fermi level in the static crystal's bands, which is crude at 10²¹ per cm³. Phonon drag and polarons are left out, and whether the crystal can be so doped or so heated isn't calculated.", "The remaining notes are on the crystal's structure and ground state.", "The gap in r²SCAN+rVV10 is typically 20 to 30% too narrow, by our tests."], "caution": "The crystal's structure or ground state is in some doubt; see the notes after the results.", "values": {"net_doping_per_cm3": [1e+18, 1e+19, 1e+20, 1e+21], "seebeck_coefficient_microvolt_per_K": {"300 K": [-544, -350, -183, -74], "600 K": [-678, -480, -290, -126], "900 K": [-736, -538, -342, -158]}, "seebeck_coefficient_with_scattering_by_density_of_states_microvolt_per_K": {"300 K": [-450, -256, -93, -37], "600 K": [-577, -380, -196, -78], "900 K": [-655, -458, -266, -114]}, "seebeck_coefficient_by_axis_microvolt_per_K": {"best conducting": {"300 K": [-530, -335, -171, -77], "600 K": [-672, -475, -287, -128], "900 K": [-735, -537, -341, -158]}, "second": {"300 K": [-546, -352, -191, -73], "600 K": [-684, -486, -296, -126], "900 K": [-740, -542, -346, -160]}, "third": {"300 K": [-585, -389, -203, -68], "600 K": [-681, -483, -289, -121], "900 K": [-733, -535, -338, -154]}}, "conductivity_over_relaxation_time_1e18_per_ohm_m_s": {"300 K": [0.031, 0.31, 2.8, 24], "600 K": [0.026, 0.26, 2.5, 22], "900 K": [0.023, 0.23, 2.3, 21]}, "conductivity_over_relaxation_time_by_axis_1e18_per_ohm_m_s": {"best conducting": {"300 K": [0.049, 0.48, 4.1, 32], "600 K": [0.037, 0.36, 3.5, 31], "900 K": [0.032, 0.32, 3.2, 29]}, "second": {"300 K": [0.03, 0.29, 2.6, 25], "600 K": [0.025, 0.25, 2.5, 23], "900 K": [0.023, 0.23, 2.3, 21]}, "third": {"300 K": [0.015, 0.16, 1.6, 14], "600 K": [0.015, 0.15, 1.5, 13], "900 K": [0.013, 0.13, 1.3, 12]}}, "fermi_level_above_the_conduction_band_bottom_eV": {"300 K": [-0.09, -0.03, 0.04, 0.17], "600 K": [-0.26, -0.14, -0.02, 0.15], "900 K": [-0.46, -0.28, -0.09, 0.12]}, "conductivity_mass_in_electron_masses": {"300 K": [0.9, 0.91, 1.0, 1.2], "600 K": [1.1, 1.1, 1.1, 1.3], "900 K": [1.2, 1.2, 1.2, 1.4]}, "seebeck_mass_in_electron_masses": {"300 K": [1.5, 1.5, 1.8, 2.5], "600 K": [2.1, 2.1, 2.2, 2.4], "900 K": [2.2, 2.2, 2.2, 2.2]}, "highest_power_factor_over_relaxation_time_1e10_W_per_m_K2_s": {"300 K": 14, "600 K": 36, "900 K": 52}, "doping_at_that_power_factor_per_cm3": {"300 K": 6e+20, "600 K": 8e+20, "900 K": 9e+20}, "seebeck_coefficient_at_that_power_factor_microvolt_per_K": {"300 K": -99, "600 K": -144, "900 K": -166}, "with_a_coefficient_of_at_least_100_microvolt_per_K": {"highest_power_factor_over_relaxation_time_1e10_W_per_m_K2_s": {"300 K": 14}, "doping_at_that_power_factor_per_cm3": {"300 K": 6e+20}, "seebeck_coefficient_at_that_power_factor_microvolt_per_K": {"300 K": -101}}, "gap_of_these_bands_eV": 2.15}, "structure": {"cell": {"a": 7.312, "b": 10.14, "c": 6.849, "beta": 105.2}, "sites": [["Sn", "4e", 0.1234, 0.0802, 0.2743], ["Ge", "4e", 0.3177, 0.7093, 0.4966], ["S", "4e", 0.0529, 0.6769, 0.9196], ["S", "4e", 0.2225, 0.5054, 0.415], ["S", "4e", 0.4907, 0.2159, 0.6873]], "relaxed_in": "r²SCAN+rVV10", "starting_structure": "a measured one from the Crystallography Open Database"}, "ground_state": {"method": "r²SCAN+rVV10", "program": "dft", "energy_above_hull_meV_per_atom": 0, "magnetic_order": "none"}, "notes_on_the_results": {"notes": ["The bands are r²SCAN's, corrected by a fit to HSE06's own levels at 48 k-points. Near the edges the fit misses a point that is left out of it by about 11 meV, on average.", "The bands have a gap of 2.15 eV, against a gap of 1.65 eV in r²SCAN with spin–orbit coupling.", "Within 0.3 eV of their bottom, the conduction bands have minima at a point near k = (0.1, 0, 0.03) (2 valleys) and at Γ (one valley, 0.13 eV higher). Here k is in the reciprocal axes of the conventional cell. Near the conduction band's bottom the fit misses one of HSE06's own levels by 34 meV, so a valley there may be only the fit's, and the electrons' masses and coefficients may be well off. Valleys with a barrier of under 15 meV between them count as one.", "The highest power factor is sought among the dopings of 10¹⁷ to 10²¹ per cm³ that give the coefficient the carriers' own sign, and leave the Fermi level within 0.5 eV of the gap. At 300 K its coefficient is under 100 μV/K in size, so the carriers' own conduction of heat would leave a poor thermoelectric.", "The remaining notes are on the crystal's structure and ground state.", "Learned potentials relaxed some other structures of this formula and put them higher, and DFT didn't calculate them, so one may still be lower."]}, "run_times": {"this_property": ["r²SCAN single point (20 atoms, 20 k-points): 8 s on 4 vCPUs (AMD EPYC).", "r²SCAN single point (20 atoms, 90 k-points): 15 s on 16 vCPUs (AMD EPYC).", "r²SCAN single point with band energies, 2 runs (20 atoms, 20 k-points): 9 s (bands at 30 k-points) and 16 s (bands at 78 k-points) on 16 vCPUs (AMD EPYC).", "r²SCAN single point with band energies (20 atoms, 20 k-points, bands at 10 k-points): 10 s on 4 vCPUs (AMD EPYC).", "r²SCAN+SOC single point with band energies, 8 runs (20 atoms, 20 k-points): from 12 s (bands at 6 k-points) to 58 s (bands at 70 k-points) on 16 vCPUs (AMD EPYC), summing to 5.0 min.", "Gaussian-process model of a hybrid's correction to the bands, 4 runs: 1 to 2 s each on 4 vCPUs (AMD EPYC), summing to 7 s.", "HSE06+SOC single point with band energies, 4 runs (20 atoms, 8 k-points, light settings): from 79 s (bands at 12 k-points) to 3.2 min (bands at 9 k-points) on 32 vCPUs, summing to 7.8 min.", "BoltzTraP2, band interpolation and Boltzmann transport (20 atoms, 10 bands, 282 irreducible k-points): 5 s on 4 vCPUs (AMD EPYC).", "BoltzTraP2, band interpolation and search for valleys (20 atoms, 10 bands, 282 irreducible k-points): 3 s on 4 vCPUs (AMD EPYC).", "Together these used 5.7 vCPU-hours."]}}